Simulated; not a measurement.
{"formula": "Ba6H8S", "space_group": "R-3", "property": "electric field gradients and quadrupole couplings", "method": {"name": "r²SCAN", "program": "dft", "known_error": "In our tests on 74 crystals, none a known magnet or with a U, 83 quadrupole couplings lay typically 10% from the measured ones, but small ones can be far off, and in four salts with nearly degenerate d orbitals Fe's Mössbauer splittings were mostly 1.6 to 3 times too large."}, "notes": ["The gradients are for atoms at rest. Vzz is the tensor's principal value of largest size. A coupling is the size of eQVzz/h, for the isotope's tabulated quadrupole moment Q (Stone, IAEA, INDC(NDS)-0833, 2021). A site's number counts its element's sites in the structure's order.", "The gradients are those of the magnetic state, whose order, uneven filling of the orbitals or slight distortion can give a site a gradient or an asymmetry that the structure's symmetry forbids. Where it makes a site's atoms differ, the largest is given. An NQR line leaves out the hyperfine field of that order, which would split it.", "Our tests had no ²H.", "The remaining notes are on the crystal's structure and ground state.", "r²SCAN can give a metal moments that are too large, or that the real one lacks, and can choose the wrong order."], "caution": "Some of these results are doubtful; see the notes after them.", "values": {"sites": {"Ba": {"Vzz_1e21_V_per_m2": -9.08, "asymmetry": 0.59, "isotope": "137Ba", "quadrupole_coupling_size_MHz": 51.8, "highest_NQR_line_MHz": 27.4}, "H1": {"Vzz_1e21_V_per_m2": 0.0}, "H2": {"Vzz_1e21_V_per_m2": 0.02}, "S": {"Vzz_1e21_V_per_m2": -1.23, "asymmetry": 0.0, "Vzz_axis": "along c", "isotope": "33S", "quadrupole_coupling_size_MHz": 2.06, "highest_NQR_line_MHz": 1.03}}}, "structure": {"cell": {"a": 7.659, "c": 21.264}, "sites": [["Ba", "18f", 0.0018, 0.3385, 0.2458], ["H", "6c", 0, 0, 0.3341], ["H", "18f", 0.0029, 0.3404, 0.4538], ["S", "3a", 0, 0, 0]], "relaxed_in": "r²SCAN", "starting_structure": "a calculated one from the Alexandria database"}, "ground_state": {"method": "r²SCAN", "program": "dft", "energy_above_hull_meV_per_atom": 38, "magnetic_order": "ferromagnetic", "kind_of_order_is_decided_in_this_method": false}, "notes_on_the_results": {"notes": ["By Löwdin's projections, S's p orbital along the axis of Vzz holds 1.61 electrons, and the two across it 1.60 each on average. These counts move charge from anions to cations, so they compare only between sites with like neighbours, and to about 0.03 electron. In our tests an imbalance of under 0.2 electron followed the gradient poorly.", "At H1, Vzz is under 0.005 in size, and is counted as zero.", "At Ba and H2, a coarser mesh of k-points may change the gradient by up to a quarter, or by 0.04 × 10²¹ V/m² where it is small.", "At H2 the asymmetry comes out as 0.80, and 2H's coupling and highest NQR line as 0.0015 and 0.0014 MHz. Only Vzz is given as a value, and it shows only that the gradient is near zero, since in a metal so small a one may be mostly the k-mesh's noise.", "Where the asymmetry is near 1, Vzz's sign and axis say little.", "The remaining notes are on the crystal's structure and ground state.", "The magnetic order is undecided, since a rougher run with opposed spins, which are slight within the atomic spheres, ended near or below parallel spins and wasn't followed up."]}, "run_times": {"this_property": ["r²SCAN single point with electric field gradients, 2 runs (15 atoms, spin-polarised): 28 s (320 k-points) and 42 s (648 k-points) on 16 vCPUs (Intel Xeon).", "r²SCAN single point (15 atoms, 320 k-points, spin-polarised): 39 s on 16 vCPUs (Intel Xeon).", "Together these used 29 vCPU-minutes."]}}